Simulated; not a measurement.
{"formula": "Ni2Rh4IrPt", "space_group": "P4/mmm", "property": "Bader charges", "method": {"name": "r²SCAN, with Bader's analysis of the density", "program": "our DFT code", "known_error": "In our tests on over 100 crystals, our DFT code's and VASP's mean charges of an element differed by 0.01 e in the median, and by about 0.3 e at most, in perchlorates, where our DFT code's match a calculation with all the electrons."}, "notes": ["A Bader charge is not an oxidation state: in a salt it's usually smaller, and in an alloy it also counts how the atoms share the space.", "Our own script averages the atoms' charges, and gives any maximum of the density on a bond between two like atoms of a non-metal or metalloid to those atoms.", "Electrons between the atoms, as in an electride, count as an atom's unless the density has a maximum there.", "The values leave out spin–orbit coupling.", "The remaining notes are on the crystal's structure and ground state.", "r²SCAN can give a metal moments that are too large, or that the real one lacks, and can choose the wrong order."], "values": {"mean_charges_e": {"Ni": 0.32, "Rh": -0.01, "Ir": -0.2, "Pt": -0.42}, "mean_basin_volumes_Å3": {"Ni": 10.1, "Rh": 13.7, "Ir": 15.4, "Pt": 16.3}}, "structure": {"cell": {"a": 3.757, "c": 7.561}, "sites": [["Ni", "1a", 0, 0, 0], ["Ni", "1d", 0.5, 0.5, 0.5], ["Rh", "4i", 0, 0.5, 0.255], ["Ir", "1b", 0, 0, 0.5], ["Pt", "1c", 0.5, 0.5, 0]], "relaxed_in": "r²SCAN", "starting_structure": "a calculated one from the Alexandria database"}, "ground_state": {"method": "r²SCAN", "program": "our DFT code", "energy_above_hull_meV_per_atom": 35, "magnetic_order": "ferromagnetic"}, "run_times": {"this_property": ["Our DFT code, r²SCAN single point with Bader charges (8 atoms, 800 k-points, spin-polarised): 2.0 min on 4 vCPUs (AMD EPYC)."]}}